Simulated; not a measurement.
{"series": "Crystals of Ga with 2 ligands bound by 1 C, 1 ligand bound by 1 C and 1 N", "what_changes": "the ligands, or the crystal's form", "about": "These values are gathered from the members' own records, and the series may have further members that aren't given here. A pair of members is compared in the methods that have both. The methods disagree on it if two put it in opposite orders, each by more than any stated margin, and it's otherwise too close to tell if one is within that margin. Signs are counted likewise. A percentage is null where the mean size is within the margin. Agreement between methods doesn't show that they're right.", "quantities": [{"quantity": "the static energy of sublimation, in kJ/mol", "methods_and_checks": ["Plane-wave PAW DFT in VASP 6.6.1, at 520 eV, without spin–orbit coupling. rev-vdW-DF2 relaxed the crystal, with its cell and in its starting symmetry unless a mode at Γ proved clearly unstable, and the free molecule. r²SCAN-D4, r²SCAN+rVV10 and, in all but the dearest crystals, PBE0-D4 are single points on those structures. The compound is taken to stay this crystal and to evaporate whole: melting, other crystal forms, the loss of a ligand and decomposition weren't calculated, so a value doesn't show that it can be sublimed. In a check against measurements, rev-vdW-DF2 met our marks for enthalpies and temperatures, but missed our mark for changes between like compounds. They're mostly halides, carbonyls, cyclopentadienyls and β-diketonates, with no amide or alkoxide. Some vibrations, single points and gases' shapes were redone after its first scores. On 69 measured crystals the enthalpy's mean error was 13% in rev-vdW-DF2, 13% in r²SCAN-D4, 19% in r²SCAN+rVV10 and 11% in PBE0-D4, with biases of +8%, +3%, +17% and +3%. Part of that is the measurements', as two of one compound differ by 13% on average, in the 39 that have several. In rev-vdW-DF2 the change between 92 like pairs was off by 14 kJ/mol (81% of its mean size), with the right sign in 40 of the 53 changes of 10 kJ/mol or more. On 29, the kelvins at which a measured pressure is reached were off by 8%, 12%, 8% and 12%, in that order of methods, and the pressures by a mean 1.0, 1.6, 1.0 and 1.7 powers of ten. For the 16 metal-organics, hypothetical packings included, log10 of the calculated pressure over the measured one averaged +1.2, +1.9, +0.1 and +2.4, and 9 M(acac)3's entropies of sublimation were 12 to 20% too high, which r²SCAN+rVV10's high enthalpies offset. Hypothetical packings were off by 24% in 25 enthalpies and 15% in 6 temperatures, in rev-vdW-DF2. The worst temperature, ZrBr4's, was off by -44%."], "members": [{"member": "Ga(C9H22N3Si)(Me)2 (C9H22N3Si is [CH2-][Si](C)(C)C1N(C)CN(C)CN1C; Me is [CH3-]) in P2_1/c, COD 7002376", "rev-vdW-DF2": 111.4, "r²SCAN-D4": 104.7, "r²SCAN+rVV10": 116.6, "PBE0-D4": 100.0}, {"member": "Ga(C14H28NSi3)(Et)2 (C14H28NSi3 is C[Si](C)(C)[C-]([Si](C)(C)C)[Si](C)(C)c1ccccn1; Et is C[CH2-]) in P-1, hypothetical, packed as its analogue in COD 4061618", "rev-vdW-DF2": 135.8, "r²SCAN-D4": 122.8, "r²SCAN+rVV10": 136.6, "PBE0-D4": 119.7}], "agreement": {"margin": 2.0, "all methods": {"on_each_member's_sign": {"agree": 2, "disagree": 0}, "on_each_pair's_order": {"agree": 1, "disagree": 0}}, "r²SCAN-D4 against rev-vdW-DF2": {"on_each_member's_sign": {"agree": 2, "disagree": 0}, "on_each_pair's_order": {"agree": 1, "disagree": 0}, "mean_difference": -9.85, "mean_absolute_difference_as_percent_of_the_mean_size": 8.0, "mean_absolute_difference_in_changes_between_members_as_percent_of_their_mean_size": 25.8}, "r²SCAN+rVV10 against rev-vdW-DF2": {"on_each_member's_sign": {"agree": 2, "disagree": 0}, "on_each_pair's_order": {"agree": 1, "disagree": 0}, "mean_difference": 3.0, "mean_absolute_difference_as_percent_of_the_mean_size": 2.4, "mean_absolute_difference_in_changes_between_members_as_percent_of_their_mean_size": 18.0}, "PBE0-D4 against rev-vdW-DF2": {"on_each_member's_sign": {"agree": 2, "disagree": 0}, "on_each_pair's_order": {"agree": 1, "disagree": 0}, "mean_difference": -13.8, "mean_absolute_difference_as_percent_of_the_mean_size": 11.1, "mean_absolute_difference_in_changes_between_members_as_percent_of_their_mean_size": 19.3}}}]}